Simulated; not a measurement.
{"formula": "MgHg2Se3", "space_group": "Imm2", "property": "point defect", "of": {"defect": "Se vacancy", "site": ["Se", "4d", 0, 0.1619, 0.2479]}, "method": {"name": "HSE06 supercell at one k-point, with the atoms held where r²SCAN+rVV10 left them after a search in PBEsol, and corrected for its size", "program": "VASP 6.6.1, with our DFT code for the band gap and the permittivities, and pydefect 0.10.1 for the correction", "known_error": "Seven anion vacancies' levels were 0.5 eV from measured ones on average."}, "notes": ["A shallow level's depth isn't the hybrid's own, since the model takes its mass and permittivity from the study in r²SCAN."], "caution": "Some of these results are doubtful; see the notes after them.", "structure": {"cell": {"a": 4.314, "b": 12.865, "c": 6.041}, "sites": [["Mg", "2a", 0, 0, 0], ["Hg", "4d", 0, 0.3343, 0.0058], ["Se", "2b", 0, 0.5, 0.2712], ["Se", "4d", 0, 0.1619, 0.2479]], "relaxed_in": "r²SCAN+rVV10", "starting_structure": "a calculated one from the Alexandria database"}, "values": {"host_band_gap_eV": 0.97, "stable_charges": [2, 1, 0], "further_charges_may_be_stable": true, "transition_levels": [{"charges": "+2/+1", "above_valence_band_eV": 0.95, "below_conduction_band_eV": 0.02, "kind": "shallow donor"}, {"charges": "+1/0", "above_valence_band_eV": 0.97, "below_conduction_band_eV": 0.0, "kind": "shallow donor"}]}, "ground_state": {"method": "r²SCAN+rVV10", "program": "our DFT code", "energy_above_hull_meV_per_atom": 36, "magnetic_order": "none"}, "notes_on_the_results": {"notes": ["Charges from +2 to 0 were calculated, in a supercell of 48 atoms whose images lie 10.5 Å apart. There, at one mean-value k-point, away from Γ, VASP relaxed nine defect structures with PBEsol, and then, with r²SCAN+rVV10, the best at each charge that the defect held. A relaxation stops, often at its first step in the second functional, once it is predicted to gain under 4 meV more in the first or 8 meV in the second, and that gain is counted. One that runs out of steps may have up to 50 meV left. The size correction (after Kumagai and Oba) uses a static permittivity of 14.3 to 16.9 by axis, from our DFT code's perturbation theory with r²SCAN. That functional gives this crystal a direct gap of only 0.53 eV, so the permittivity is a rough one, from a coarse k-mesh that avoids the points of high symmetry. Of two sites it is on the one that is lowest at a charge of +2, by 0.36 eV in PBEsol. Its other charges were started only there, and on another site its levels may differ.", "VASP then ran HSE06 on three of the defect's structures and on the perfect cell, with the atoms held. Those are the states that were stable in r²SCAN or might become so, and the hybrid hasn't tested any other charge. The valence-band top is the perfect cell's highest level, moved by r²SCAN's step from its k-point to the true top, and the gap of 1.0 eV is HSE06's by our DFT code. These values leave out spin–orbit coupling, which narrows the ground state's gap by 0.08 eV.", "As the Fermi level rises through the gap, the defect's charge goes from +2 to +1, then 0. (+2/+1) is shallow: no deeper state of its electron was found, and a hydrogen-like model with a calculated band mass of 0.091 free-electron masses binds it by roughly 0.021 eV. (+1/0) is shallow: no deeper state of its electron was found, and a hydrogen-like model with a calculated band mass of 0.091 free-electron masses binds it by under 0.01 eV. No negative state was found to be stable in the gap.", "Counting from the valence-band top, the study from r²SCAN+rVV10's energies, in the same gap, has (+2/0) at 0.72 eV.", "At a charge of +2, its nearest Mg (at first 2.57 Å away) moves about 0.65 Å outwards, and its 3 nearest Hg (at first 2.66 Å away) move about 0.65 Å outwards.", "No run was made at a negative charge, since the search stops where PBEsol shows no level of the defect's own for more electrons, so such a state isn't ruled out.", "The remaining notes are on the crystal's structure and ground state.", "In r²SCAN+rVV10, a gap as narrow as this crystal's is often half the real one, or less."]}, "run_times": {"this_property": ["Our DFT code, r²SCAN single point, 2 runs (6 atoms): 7 s (72 k-points) and 12 s (240 k-points) on 4 vCPUs (Intel Xeon 6975P-C).", "Our DFT code, r²SCAN single point with band energies, 2 runs (6 atoms, 135 k-points): 13 s (bands at 4 k-points) and 34 s (bands at 136 k-points) on 4 vCPUs.", "Our DFT code, HSE06 single point (6 atoms, 135 k-points): 59 s on 16 vCPUs (AMD EPYC).", "Our DFT code, r²SCAN single point with band energies (6 atoms, 135 k-points, bands at 4 k-points): 7 s on 4 vCPUs (AMD EPYC).", "Our DFT code, r²SCAN DFPT permittivity and Born charges with their ground state (6 atoms, 48 k-points): 3.3 min on 4 vCPUs (Intel Xeon 6975P-C).", "Our DFT code, r²SCAN DFPT Γ-point phonons with their ground state (6 atoms, 48 k-points): 7.2 min on 4 vCPUs (AMD EPYC).", "pydefect, finite-size charge corrections, 12 runs: 2 to 3 s each on 4 vCPUs, summing to 29 s.", "Its runs, timed or not, include those on the perfect crystal, and the semilocal search for the defect's structures."]}}